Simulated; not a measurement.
{"formula": "Rb4SnGeSe6", "space_group": "P1", "property": "Mössbauer parameters", "of": {"nucleus": "119Sn"}, "method": {"name": "r²SCAN+rVV10", "program": "dft", "known_error": "In our tests its isomer shifts missed 27 measured ones by 0.12 mm/s on average, and its splittings were typically a quarter off, and too large for tin(II)."}, "notes": ["The parameters are for atoms at rest. Velocities are for the γ ray of 23.87 keV. The splitting has the sign of eQVzz, for the excited level's tabulated quadrupole moment Q of −132 mb (Stone, IAEA, INDC(NDS)-0833, 2021).", "The isomer shift is against CaSnO₃ or SnO₂, from the density at the nucleus by a straight line that is fitted to the measured shifts of 27 sites. How well it ranks similar crystals hasn't been tested.", "Spin–orbit coupling is left out, which can move the gradients at and beside Sn. In our tests it moved some heavy elements' by next to nothing, and Bi's in Bi₂Se₃ by over half.", "Where the asymmetry is near 1, the signs and Vzz's axis say little.", "The remaining notes are on the crystal's structure and ground state.", "The gap in r²SCAN+rVV10 is typically 20 to 30% too narrow, by our tests."], "values": {"sites": {"Sn": {"isomer_shift_mm_per_s": 1.49, "quadrupole_splitting_mm_per_s": 1.14, "Vzz_1e21_V_per_m2": -12.1, "asymmetry": 0.92, "Vzz_axis": "at 29° to its shortest bond (to Se)"}}}, "structure": {"cell": {"a": 7.112, "b": 7.728, "c": 8.898, "alpha": 73.6, "beta": 70.81, "gamma": 65.87}, "sites": [["Rb", "1a", 0, 0, 0], ["Rb", "1a", 0.1789, 0.3972, 0.2557], ["Rb", "1a", 0.4342, 0.745, 0.4446], ["Rb", "1a", 0.7364, 0.6592, 0.8147], ["Sn", "1a", 0.7192, 0.1441, 0.4416], ["Ge", "1a", 0.4486, 0.2613, 0.819], ["Se", "1a", 0.25, 0.5758, 0.8504], ["Se", "1a", 0.3448, 0.1653, 0.6249], ["Se", "1a", 0.4667, 0.0232, 0.0443], ["Se", "1a", 0.7047, 0.398, 0.1997], ["Se", "1a", 0.803, 0.2496, 0.6587], ["Se", "1a", 0.9297, 0.8066, 0.4078]], "relaxed_in": "r²SCAN+rVV10", "starting_structure": "a calculated one from the Open Quantum Materials Database"}, "ground_state": {"method": "r²SCAN+rVV10", "program": "dft", "energy_above_hull_meV_per_atom": 2, "magnetic_order": "none"}, "notes_on_the_results": {"notes": ["By Löwdin's projections, Sn's valence shell holds 1.22 s and 2.12 p electrons, of which the p orbital along the axis of Vzz holds 0.74 electrons, and the two across it 0.69 each on average. These counts move charge from anions to cations, so they compare only between sites with like neighbours, and to about 0.03 electron. In our tests an imbalance of under 0.2 electron followed the gradient poorly. In a few test crystals an s electron was worth about +3.6 mm/s of shift, and a p electron −0.4."]}, "run_times": {"this_property": ["r²SCAN+rVV10 single point with electric field gradients (12 atoms, 120 k-points): 16 s on 16 vCPUs (AMD EPYC).", "r²SCAN+rVV10 single point (12 atoms, 120 k-points): 36 s on 16 vCPUs (AMD EPYC).", "Together these used 14 vCPU-minutes."]}}